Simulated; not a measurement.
{"formula": "Ti5TaSn2", "space_group": "P-4m2", "property": "magnetic ordering temperature, exchange couplings and magnons", "method": {"name": "r²SCAN linear response, with a classical Monte Carlo", "program": "The DFT code and UppASD 6.0.2"}, "notes": ["The spins are turned slightly, with all the electrons free to relax, and the energy is mapped on E = −Σ J e·e over pairs of unit vectors, so a positive J favours parallel spins.", "The model leaves out anisotropy, which can hold a collinear order against a small gain.", "The Curie–Weiss temperature is much rougher than an ordering temperature, and can have the wrong sign where couplings compete.", "A coupling's neighbours are the number of such pairs that an atom of its first site has, on average.", "An element's sites are numbered as they come in the structure.", "The values leave out spin–orbit coupling.", "The remaining notes are on the crystal's structure and ground state.", "r²SCAN can give a metal moments that are too large, or that the real one lacks, and can choose the wrong order."], "caution": "Some of these results are doubtful; see the notes after them.", "values": {"curie_temperature_K": null, "mean_field_temperature_K": null, "curie_weiss_temperature_K": 216, "model_keeps_the_order": false, "magnon_bandwidth_meV": null, "mean_spins_with_what_they_induce_μB": {"Ti1": 0.71, "Ti2": 1.03}, "chief_couplings": [{"pair": "Ti2–Ti2", "distance_Å": 2.62, "neighbours": 1, "J_meV": 31.1}, {"pair": "Ti2–Ti2", "distance_Å": 2.65, "neighbours": 1, "J_meV": 33.4}, {"pair": "Ti2–Ti2", "distance_Å": 3.14, "neighbours": 2, "J_meV": -5.5}, {"pair": "Ti2–Ti2", "distance_Å": 3.32, "neighbours": 2, "J_meV": -7.0}, {"pair": "Ti2–Ti2", "distance_Å": 5.27, "neighbours": 2, "J_meV": -14.7}, {"pair": "Ti2–Ti2", "distance_Å": 5.27, "neighbours": 2, "J_meV": 1.3}, {"pair": "Ti1–Ti2", "distance_Å": 3.24, "neighbours": 8, "J_meV": 3.0}, {"pair": "Ti1–Ti2", "distance_Å": 4.87, "neighbours": 8, "J_meV": 6.5}, {"pair": "Ti1–Ti1", "distance_Å": 5.25, "neighbours": 2, "J_meV": -6.0}]}, "structure": {"cell": {"a": 5.268, "c": 5.248}, "sites": [["Ti", "1a", 0, 0, 0], ["Ti", "4k", 0.2484, 0.5, 0.2605], ["Ta", "1d", 0, 0, 0.5], ["Sn", "2g", 0, 0.5, 0.7559]], "relaxed_in": "r²SCAN", "starting_structure": "a calculated one from the Open Quantum Materials Database"}, "ground_state": {"method": "r²SCAN", "program": "dft", "energy_above_hull_meV_per_atom": 36, "magnetic_order": "ferromagnetic"}, "notes_on_the_results": {"notes": ["In this calculation it is a metal. The moment on Sn (0.14 μB) counts as induced, and not as a spin. Induced moments are by Hirshfeld's partitioning.", "All of one atom's couplings add up to: Ti1 +58.3, Ti2 +57.4 meV. The model fades them out between 12 and 24 Å, and each sum is of the faded ones, though the chief couplings are given whole. Couplings that aren't listed change these sums markedly.", "Cooled in UppASD, the model ends in a spiral or canted state, 18 meV per spin below this order. That gain is 38.9% of the cooled state's energy. In that state the Ti2–Ti2 pairs at 2.62 Å that are parallel in this order have a mean cosine of −0.90, and the Ti2–Ti2 pairs at 5.27 Å that are parallel in this order have a mean cosine of −0.90.", "In a classical Monte Carlo (UppASD) the cooled state orders at 297 K, against 420 K in mean field. Since that state isn't the collinear order that was calculated, neither of its temperatures is given as a value. Couplings from small turns may not hold so far from the calculated order, so they suggest only that turning some spins would lower it. Moments this small change their size as they turn, which the model leaves out, so the temperatures may be wrong by a factor of two or more.", "The response is on a k-mesh of 686 points, with a smearing of 0.1 eV.", "A metal's distant couplings converge slowly. In our test on 142 metals of up to 16 atoms, by the force theorem, a k-mesh 1.5 times as fine, with the couplings faded out by 36 Å, changed the mean-field temperature by a median 1%. It changed those stiffnesses and magnon speeds that we would give as values by a median 3%, and one in ten by over 14%, and it reversed the order's stability against small turns in 9 of the metals."]}, "run_times": {"this_property": ["r²SCAN single point (8 atoms, 5×5×5 k-mesh, spin-polarised, light settings): 14 s on 4 vCPUs (AMD EPYC).", "r²SCAN single point with exchange couplings (8 atoms, 686 k-points, spin-polarised): 13 min on 16 vCPUs (Intel Xeon).", "UppASD, classical Heisenberg Monte Carlo temperature scan with the model's ground state (5 spins and 4,934 couplings per cell, supercells of some thousands of spins): 11 min on 4 vCPUs (AMD EPYC).", "Together these used 4.2 vCPU-hours."]}}